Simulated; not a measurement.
{"formula": "PbZnCoF6", "space_group": "P-31c", "property": "band gap", "method": {"name": "HSE06, without phonons or spin–orbit coupling, but for the values that name the coupling", "program": "dft", "known_error": "In our tests on 44 magnetic insulators of 3d metals, HSE06 missed the measured gap, mostly an edge of absorption, by 0.7 eV on average, and was usually too wide."}, "notes": ["The least direct gap is taken within one spin.", "HSE06's band edges were sought on its k-mesh, at points where the ground state's bands lie at or near their edges, and where its own levels pointed to a narrower gap. So a place that symmetry doesn't fix is usually taken from those bands, and is only rough.", "Excitations within a partly filled d shell can absorb light far below this gap.", "That is with the moments along c, and is only an estimate, since a magnet's band edges may be other states in the two methods.", "Coordinates of k are in the reciprocal axes of the conventional cell.", "The remaining notes are on the crystal's structure and ground state.", "r²SCAN+U can choose the wrong magnetic order, or give one to a crystal that really has none."], "caution": "The crystal's structure or ground state is in some doubt; see the notes after the results.", "values": {"band_gap_eV": 4.81, "gap_type": "indirect", "valence_top_at": "near k = (0.66, −0.33, 0.18)", "conduction_bottom_at": "Γ", "least_direct_gap_eV": 5.0, "least_direct_gap_at": "Γ", "band_gap_with_spin_orbit_eV": 4.66, "sizes_of_the_largest_moments_within_atomic_spheres_μB": {"Co": 2.66}}, "structure": {"cell": {"a": 5.378, "c": 10.43}, "sites": [["Pb", "2b", 0, 0, 0], ["Zn", "2c", "1/3", "2/3", 0.25], ["Co", "2d", "2/3", "1/3", 0.25], ["F", "12i", -0.0018, 0.3633, 0.6445]], "relaxed_in": "r²SCAN+U (U = 2.3 eV on Co)", "starting_structure": "a calculated one from the Alexandria database"}, "ground_state": {"method": "r²SCAN+U", "program": "dft", "energy_above_hull_meV_per_atom": 19, "band_gap_eV": 3.81, "band_gap_with_spin_orbit_eV": 3.66, "magnetic_order": "ferromagnetic", "kind_of_order_is_decided_in_this_method": false}, "notes_on_the_results": {"notes": ["Both edges belong to the minority spin.", "The gap with spin–orbit coupling is HSE06's, less the 0.15 eV that the coupling takes from the gap in r²SCAN+U on this structure.", "The remaining notes are on the crystal's structure and ground state.", "The magnetic order is undecided, since the lowest states are too close to rank with confidence.", "The gap depends on the order: in r²SCAN+U and on the same k-points, another state, with opposed spins and no net moment, has a gap that is 0.10 eV wider."]}, "run_times": {"this_property": ["HSE06 single point with band energies (18 atoms, 32 k-points, bands at 1 k-point, spin-polarised): 49 s on 16 vCPUs (AMD EPYC)."]}}